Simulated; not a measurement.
{"formula": "Mg4TeSe3", "space_group": "R3m", "property": "Raman spectrum", "method": {"name": "harmonic modes at Γ, from force constants by displacements in r²SCAN+rVV10, and Born charges and Raman tensors by perturbation theory in r²SCAN, with Placzek's formula for a powder's areas at 532 nm and 300 K, off resonance", "program": "The DFT code, with our own scripts for the modes, their symmetries and their areas", "known_error": "In our tests on 40 insulators, half of 110 measured Raman lines were met within 1.4%, and nine in ten within 7%; the line of largest area was the one that is measured strongest in 8 of 10 crystals (whose spectra we took from memory), and no efficiency was set against a measured one."}, "notes": ["Strongest means of largest area. Widths aren't calculated, and a narrow line may stand taller.", "Only a few kinds of bond are examined in naming a mode's motion, so it may also stretch others.", "The values leave out spin–orbit coupling.", "The remaining notes are on the crystal's structure and ground state.", "The gap in r²SCAN+rVV10 is typically 20 to 30% too narrow, by our tests.", "With spin–orbit coupling a gap in r²SCAN+rVV10 is usually too narrow, so it needn't be nearer the real one than the gap without."], "caution": "Some of these results are doubtful; see the notes after them.", "values": {"lines_allowed_by_symmetry": 14, "strongest_line_cm-1": 331, "strongest_line_percent_of_area": 24, "strongest_line_efficiency_1e-9_per_cm_per_sr": 21, "total_efficiency_1e-9_per_cm_per_sr": 89, "lines": [{"frequency_cm-1": 35, "symmetry": "E", "area_percent_of_strongest": null, "kinetic_energy_and_motion": "Te 49%, Se 32%, Mg 19%"}, {"frequency_cm-1": 43, "symmetry": "E", "area_percent_of_strongest": null, "kinetic_energy_and_motion": "Se 72%, Mg 23%"}, {"frequency_cm-1": 56, "symmetry": "E", "area_percent_of_strongest": 2, "kinetic_energy_and_motion": "Se 74%, Mg 23%"}, {"frequency_cm-1": 100, "symmetry": "A1", "area_percent_of_strongest": 20, "kinetic_energy_and_motion": "Te 47%, Se 40%"}, {"frequency_cm-1": 113, "symmetry": "A1", "area_percent_of_strongest": 64, "kinetic_energy_and_motion": "Se 82%, Mg 17%"}, {"frequency_cm-1": 158, "symmetry": "A1", "area_percent_of_strongest": 46, "kinetic_energy_and_motion": "Se 82%"}, {"frequency_cm-1": 260, "symmetry": "E", "area_percent_of_strongest": 4, "kinetic_energy_and_motion": "Mg 76%, Se 24%; stretches Mg–Se"}, {"frequency_cm-1": 261, "symmetry": "E", "area_percent_of_strongest": 1, "kinetic_energy_and_motion": "Mg 77%, Se 22%; stretches Mg–Se"}, {"frequency_cm-1": 262, "symmetry": "E", "area_percent_of_strongest": 31, "kinetic_energy_and_motion": "Mg 78%, Se 20%; stretches Mg–Se"}, {"frequency_cm-1": 264, "symmetry": "A1", "area_percent_of_strongest": 52, "kinetic_energy_and_motion": "Mg 81%"}, {"frequency_cm-1": 265, "symmetry": "E", "area_percent_of_strongest": 69, "kinetic_energy_and_motion": "Mg 83%; stretches Mg–Te"}, {"frequency_cm-1": 301, "symmetry": "A1", "area_percent_of_strongest": 16, "kinetic_energy_and_motion": "Mg 93%; stretches Mg–Se"}, {"frequency_cm-1": 315, "symmetry": "A1", "area_percent_of_strongest": 7, "kinetic_energy_and_motion": "Mg 86%; stretches Mg–Se"}, {"frequency_cm-1": 331, "symmetry": "A1", "area_percent_of_strongest": 100, "kinetic_energy_and_motion": "Mg 85%; stretches Mg–Se"}], "optical_modes_by_where_symmetry_allows_them": {"Raman and infrared": "7A1 + 7E"}, "mean_electronic_permittivity": 4.48}, "structure": {"cell": {"a": 4.278, "c": 42.023}, "sites": [["Mg", "3a", 0, 0, 0], ["Mg", "3a", 0, 0, 0.2403], ["Mg", "3a", 0, 0, 0.4936], ["Mg", "3a", 0, 0, 0.7467], ["Te", "3a", 0, 0, 0.3065], ["Se", "3a", 0, 0, 0.0611], ["Se", "3a", 0, 0, 0.5547], ["Se", "3a", 0, 0, 0.8078]], "relaxed_in": "r²SCAN+rVV10", "starting_structure": "a calculated one, made by putting other elements into a structure from the Materials Project or the Crystallography Open Database and relaxing it with the learned potential PET-OMat"}, "ground_state": {"method": "r²SCAN+rVV10", "program": "dft", "energy_above_hull_meV_per_atom": 37, "magnetic_order": "none"}, "notes_on_the_results": {"notes": ["Its lines under 50 cm⁻¹ aren't counted among the strongest, in the shares or in the efficiencies. They lie close to the laser's own line, and their areas go nearly as the inverse square of an unsure frequency. As calculated, and in percent of the strongest line above 50 cm⁻¹, those areas are 15 at 35 and 1 at 43 cm⁻¹.", "The line at 265 cm⁻¹ is 69% as strong as the strongest, so the calculation's error could make them change places.", "In the vibration at 331 cm⁻¹, with the largest move of an atom taken as 0.1 Å, the first-order changes of length include −0.07 to +0.12 Å for Mg–Se (2.57 to 2.60 Å long, and changing most at 2.57) and −0.04 to −0.01 Å for Mg–Te (2.72 to 2.78 Å long, and changing most at 2.72).", "For the three strongest lines above 50 cm⁻¹, the sites with at least 15% of the kinetic energy are: Mg1 (65%) and Mg3 (19%) in the A1 line at 331 cm⁻¹; Mg1 (69%) in the E line at 265 cm⁻¹; Se1 (39%) and Se2 (39%) in the A1 line at 113 cm⁻¹. An element's sites are numbered in the structure's order.", "With a least direct gap of only 2.17 eV in r²SCAN+rVV10, the Raman strengths are rough, and in our test a gap of 1.2 eV gave ZnO the wrong strongest line. They grow fast as a gap narrows, so any error in the gap shows in them, and a laser of 2.33 eV that is near the real gap, or above it, gives other strengths, by resonance.", "Polar modes are given at their transverse frequencies, with only the Raman area that is scattered within about 15 cm⁻¹ of those. Their longitudinal and oblique waves scatter at other frequencies, up to 339 cm⁻¹, and are left out of the lines, the total and the shares.", "A separate calculation of its harmonic spectrum, by frozen waves, found no imaginary mode at its own wavevectors."]}, "run_times": {"this_property": ["r²SCAN+rVV10 finite-difference Γ-point phonons with their ground state (8 atoms, 100 k-points): 35 s on 16 vCPUs (AMD EPYC).", "r²SCAN DFPT permittivity and Born charges with their ground state (8 atoms, 100 k-points, further k-points of its own for the field's response): 15 s on 16 vCPUs (AMD EPYC).", "r²SCAN DFPT Raman tensors and χ⁽²⁾ with their ground state (8 atoms, 49 k-points, 392-point k-mesh for the density and further k-points of its own for the field's response): 4.1 min on 16 vCPUs (AMD EPYC).", "Together these used 79 vCPU-minutes."]}}